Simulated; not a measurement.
{"material": "amorphous SiO₂/largely crystalline HfO₂ with an oxide layer of 75% Zr and 25% Dy", "family": "dipole layers between amorphous silica and largely crystalline hafnia", "design": {"dopant": "Dy", "codopant": "Zr", "share": 75}, "added_cations_1e14_per_cm2": {"Dy": 1.81, "Zr": 5.44}, "method": "Learned potentials made this structure. NEP89 quenched the two films, and PET-MAD relaxed them, and then, with every mass set to 25 u, melted the middle of the stack at 5000 K, held it at 3200 K for 4.5 ps, cooled it to 1400 K in 9 ps and then to 100 K, and relaxed it. r²SCAN in our DFT code at 500 eV (PAW, Γ point, dipole correction) then relaxed it for up to 12 steps, towards 0.12 eV/Å. Atoms tagged 0 stayed where the potentials put them, and those tagged 2 moved as one body. The undoped stacks' and crystalline oxides' values were calculated beforehand in our DFT code, with the same PAW files. A threshold shift is the vacuum step of a blank, which is the same stack with a layer of HfO₂, less this stack's. The learned potential is poor for open 4f shells, so it melted Y in place of Dy, and only the DFT relaxation tells the two apart. There Dy is trivalent, with its 4f electrons held in the core, so their levels are left out of the gap.", "check_against_measurements": "This method missed its check: for six elements, differences between mean shifts were 0.32 V off, where 0.25 was allowed and predicting no change gives 0.44. That supports a large change's direction, and not its size. The other quantities are unchecked. Measured with Dy alone, in other stacks: about −0.25 V from a 1 nm cap, of which an unknown share reached the interface (Van Elshocht et al., Journal of Vacuum Science and Technology B 27, 209, 2009). No measured shift was compared for Zr.", "limits": "There is no silicon channel, gate metal or fixed charge, and the layer was put at the interface by hand. The potentials have no explicit long-range electrostatics. PET-MAD's energies favour large dipoles more than r²SCAN's do, so it probably exaggerates differences between layers. The slab's free faces can set its gap. The melt's height is fixed by an assumed volume for each oxide, which the added thickness mostly repeats.", "note": "This is one small glass. Its step scatters from glass to glass by 0.6 to 1.2 V, depending on the layer, so only the mean of many is a prediction. A state's shares are as our DFT code divides it among the atoms, and another division would give other shares.", "caution": "Some of these results are doubtful; see the notes after them.", "zero_of_the_shifts": "The blank only adds HfO₂ to HfO₂, which should shift nothing, yet its vacuum step lies 0.26 ± 0.05 V from that of the stack with no layer, for an unknown cause. So the zero of these shifts is unsure by about that much, and those from the blank were mostly more negative than the measured ones. This layer's mean shift is negative from the blank and positive from the stack with no layer, so the calculation doesn't show which way it moves a threshold.", "threshold_shift_of_all_cells_V": {"mean": -0.199, "standard_error": 0.063, "cells": 128, "mean_from_the_stack_with_no_layer": 0.065}, "r2SCAN": {"vacuum_step_hafnia_less_silica_eV": -0.911, "slab_gap_eV": 4.215, "highest_filled_state_shares": {"O": 0.95, "Si": 0.02, "Hf": 0.01, "Dy": 0.01, "Zr": 0.01}, "lowest_empty_state_shares": {"O": 0.37, "Si": 0.01, "Hf": 0.12, "Dy": 0.0, "Zr": 0.5}, "threshold_shift_V": -0.477, "largest_force_left_eV_per_angstrom": 0.722, "dopants": {"Dy": {"effective_coordination_number": 5.51, "oxygen_bond_angstrom": 2.299, "share_of_its_oxygens_on_Si": 0.7, "share_of_its_oxygens_on_Hf": 0.2}, "Zr": {"effective_coordination_number": 4.92, "oxygen_bond_angstrom": 2.06, "share_of_its_oxygens_on_Si": 0.43, "share_of_its_oxygens_on_Hf": 0.33}}, "Si_O_Si_bridges": 40, "oxygens_on_one_Si": 15, "O_O_bonds": 0}, "structure_from_the_learned_potentials": {"cell_angstrom": [10.5, 10.5, 29.0], "elements": "O O O Si O O Si Si O O O O O O Si O O Si Si O O O Si O O Si Si Si Si O O O Si Si O O O O O O O O O Si O Si O O O O O O Si Si Si O Si O Si O Si O O Si O Si Si O O O O O O O Hf O O O Hf O O O Hf O O O O Hf Hf Hf O Hf Hf Hf O Hf Hf O Hf O Hf Hf O O O Hf Hf O O O O O Hf O O O Hf O O O Hf Hf O Hf O Hf Hf O O O O O O O O O Hf O O O O O O O O O O Dy O Zr O O Zr Zr Zr O Dy O Zr Zr O O O O O O O", "tags": "00101011101100111000011000001111010101111000110011001100011111110000110021212221121112122211212111211121221221111212221222212111111222112222121211111111111111111111111", "positions_angstrom": [[1.993, 1.491, 8.766], [4.124, 2.274, 7.37], [3.083, 0.37, 12.302], [9.264, 4.665, 5.845], [0.296, 0.142, 11.223], [5.684, 2.677, 5.338], [4.987, 8.94, 9.042], [4.654, 3.853, 10.762], [7.858, 1.1, 10.018], [8.797, 4.752, 7.4], [7.276, 8.596, 12.246], [0.514, 5.71, 9.521], [2.145, 7.383, 7.83], [10.11, 0.345, 8.522], [6.012, 6.107, 9.442], [9.719, 1.761, 13.832], [3.54, 3.42, 9.662], [0.971, 0.713, 7.759], [4.201, 2.12, 5.764], [4.209, 0.537, 5.402], [8.827, 8.846, 5.855], [6.013, 2.983, 10.428], [8.635, 0.03, 9.104], [0.707, 1.694, 6.476], [6.186, 9.282, 5.834], [2.077, 8.446, 6.597], [9.853, 7.606, 6.165], [4.667, 9.713, 6.222], [6.681, 1.641, 11.039], [10.252, 8.308, 12.407], [7.287, 6.835, 10.21], [6.585, 4.895, 8.548], [0.854, 7.152, 8.794], [10.365, 4.763, 13.453], [7.365, 2.613, 7.469], [0.293, 6.084, 14.299], [4.688, 10.034, 7.811], [3.897, 9.252, 10.21], [0.695, 3.207, 10.621], [0.86, 8.299, 9.946], [4.739, 9.019, 12.764], [10.065, 7.369, 7.791], [2.804, 2.816, 5.191], [7.881, 3.848, 8.387], [6.403, 9.22, 9.8], [10.477, 0.846, 14.937], [1.689, 9.894, 7.202], [1.978, 3.761, 7.468], [9.881, 5.093, 11.898], [5.171, 7.335, 8.681], [3.549, 8.567, 5.922], [7.71, 10.076, 7.858], [4.259, 10.094, 11.567], [10.269, 4.476, 10.406], [2.926, 2.761, 8.337], [8.186, 3.61, 5.172], [1.425, 3.113, 6.082], [5.02, 5.431, 10.531], [6.137, 8.404, 13.421], [5.475, 0.594, 11.228], [7.443, 8.365, 10.671], [1.419, 0.511, 14.326], [7.283, 1.944, 12.486], [0.013, 9.115, 11.064], [9.304, 6.249, 5.429], [7.235, 2.443, 5.847], [7.643, 9.903, 6.248], [7.726, 0.898, 5.556], [8.828, 3.88, 9.713], [4.133, 3.629, 12.271], [0.268, 4.088, 5.512], [0.856, 7.983, 5.613], [8.317, 4.82, 23.775], [9.352, 8.36, 20.163], [1.772, 3.068, 23.399], [1.021, 3.672, 13.499], [8.314, 1.321, 23.771], [0.301, 10.069, 22.014], [9.687, 8.318, 22.3], [6.939, 4.941, 19.668], [6.663, 2.95, 18.125], [0.299, 3.07, 22.012], [5.044, 8.529, 18.192], [9.014, 9.553, 17.849], [9.431, 4.82, 20.226], [3.024, 10.076, 21.816], [4.138, 8.384, 20.061], [1.773, 10.069, 23.402], [1.773, 6.567, 23.395], [7.024, 6.568, 23.403], [6.877, 1.155, 19.864], [2.85, 3.121, 19.7], [4.439, 8.32, 22.298], [2.581, 10.097, 19.733], [3.067, 8.321, 23.768], [7.985, 9.922, 19.557], [8.163, 6.574, 19.74], [1.074, 10.152, 18.326], [7.02, 3.068, 23.4], [1.645, 8.19, 19.745], [8.036, 3.013, 19.64], [0.279, 4.834, 18.629], [0.624, 1.32, 23.828], [6.851, 8.093, 19.325], [3.068, 4.818, 23.766], [9.687, 1.319, 22.3], [0.264, 1.558, 18.362], [5.876, 8.322, 23.828], [5.549, 3.068, 22.01], [10.486, 1.423, 16.42], [9.372, 1.209, 19.933], [9.51, 6.492, 18.253], [5.385, 1.358, 18.514], [3.026, 6.57, 21.812], [4.378, 6.529, 18.222], [5.552, 6.57, 22.013], [4.434, 1.318, 22.3], [0.626, 4.821, 23.825], [8.479, 7.598, 15.292], [8.275, 10.069, 21.817], [7.022, 10.069, 23.4], [9.685, 4.819, 22.3], [8.318, 8.319, 23.773], [5.498, 4.716, 18.274], [0.626, 8.316, 23.826], [2.896, 6.514, 19.675], [0.197, 8.28, 18.253], [7.608, 1.173, 15.635], [1.658, 4.865, 20.094], [1.681, 1.433, 19.952], [4.216, 1.421, 20.181], [8.274, 6.569, 21.817], [0.302, 6.568, 22.006], [5.875, 4.819, 23.825], [6.463, 10.088, 17.77], [1.461, 3.212, 18.156], [4.438, 4.818, 22.296], [5.873, 1.318, 23.826], [3.02, 3.064, 21.813], [3.066, 1.32, 23.776], [4.197, 3.068, 18.132], [8.271, 3.072, 21.816], [0.766, 8.02, 16.399], [5.554, 10.07, 22.007], [6.598, 5.67, 16.855], [4.042, 1.844, 14.864], [8.873, 9.153, 10.176], [3.39, 10.201, 14.51], [4.05, 8.391, 16.388], [7.853, 2.55, 14.24], [3.484, 5.246, 15.352], [6.102, 6.853, 13.855], [4.268, 3.668, 14.306], [0.087, 8.041, 14.4], [7.865, 9.751, 15.998], [8.865, 4.449, 14.27], [1.203, 1.851, 12.225], [2.205, 8.151, 14.378], [2.689, 6.973, 15.968], [7.386, 5.891, 15.076], [3.949, 10.281, 18.253], [1.702, 6.267, 17.936], [9.642, 9.911, 14.975], [9.44, 3.246, 18.258], [6.342, 9.361, 14.703], [4.223, 4.793, 20.119], [6.271, 3.943, 14.581]]}, "structure_after_r2SCAN": {"cell_angstrom": [10.5, 10.5, 29.0], "elements": "O O O Si O O Si Si O O O O O O Si O O Si Si O O O Si O O Si Si Si Si O O O Si Si O O O O O O O O O Si O Si O O O O O O Si Si Si O Si O Si O Si O O Si O Si Si O O O O O O O Hf O O O Hf O O O Hf O O O O Hf Hf Hf O Hf Hf Hf O Hf Hf O Hf O Hf Hf O O O Hf Hf O O O O O Hf O O O Hf O O O Hf Hf O Hf O Hf Hf O O O O O O O O O Hf O O O O O O O O O O Dy O Zr O O Zr Zr Zr O Dy O Zr Zr O O O O O O O", "tags": "00101011101100111000011000001111010101111000110011001100011111110000110021212221121112122211212111211121221221111212221222212111111222112222121211111111111111111111111", "positions_angstrom": [[1.993, 1.491, 8.766], [4.124, 2.274, 7.37], [3.225, 0.468, 12.284], [9.264, 4.665, 5.845], [0.366, 0.017, 11.307], [5.684, 2.677, 5.338], [4.974, 8.927, 9.021], [4.672, 3.792, 10.728], [7.904, 1.127, 9.998], [8.797, 4.752, 7.4], [7.239, 8.577, 12.158], [0.523, 5.725, 9.512], [2.145, 7.383, 7.83], [10.11, 0.345, 8.522], [5.997, 6.079, 9.428], [9.814, 1.822, 13.263], [3.485, 3.429, 9.685], [0.971, 0.713, 7.759], [4.201, 2.12, 5.764], [4.209, 0.537, 5.402], [8.827, 8.846, 5.855], [5.925, 2.87, 10.207], [8.632, 0.047, 9.074], [0.707, 1.694, 6.476], [6.186, 9.282, 5.834], [2.077, 8.446, 6.597], [9.853, 7.606, 6.165], [4.667, 9.713, 6.222], [6.717, 1.686, 10.981], [10.012, 8.027, 12.044], [7.297, 6.813, 10.145], [6.576, 4.895, 8.506], [0.854, 7.152, 8.794], [10.579, 4.758, 13.376], [7.365, 2.613, 7.469], [0.683, 6.073, 14.147], [4.688, 10.034, 7.811], [3.886, 9.364, 10.146], [0.708, 3.197, 10.438], [0.916, 8.358, 9.85], [4.646, 8.843, 12.592], [10.065, 7.369, 7.791], [2.804, 2.816, 5.191], [7.881, 3.848, 8.387], [6.402, 9.201, 9.739], [10.435, 0.889, 14.447], [1.689, 9.894, 7.202], [1.978, 3.761, 7.468], [9.992, 5.056, 11.868], [5.113, 7.306, 8.711], [3.549, 8.567, 5.922], [7.71, 10.076, 7.858], [4.324, 10.094, 11.537], [10.281, 4.472, 10.349], [2.926, 2.761, 8.337], [8.186, 3.61, 5.172], [1.425, 3.113, 6.082], [5.061, 5.369, 10.555], [6.04, 8.262, 13.235], [5.681, 0.499, 11.413], [7.452, 8.343, 10.594], [1.497, 0.7, 14.229], [7.332, 2.347, 12.31], [-0.03, 9.058, 10.94], [9.304, 6.249, 5.429], [7.235, 2.443, 5.847], [7.643, 9.903, 6.248], [7.726, 0.898, 5.556], [8.801, 3.91, 9.727], [4.255, 3.442, 12.257], [0.268, 4.088, 5.512], [0.856, 7.983, 5.613], [8.001, 4.907, 22.954], [9.039, 8.398, 19.371], [1.456, 3.154, 22.578], [1.195, 3.628, 13.374], [7.998, 1.407, 22.95], [-0.015, 10.155, 21.192], [9.371, 8.404, 21.479], [6.585, 4.941, 19.112], [6.349, 3.151, 17.27], [-0.017, 3.156, 21.191], [4.845, 8.597, 17.444], [8.807, 9.775, 17.242], [9.118, 4.952, 19.401], [2.708, 10.162, 20.995], [3.855, 8.549, 19.25], [1.457, 10.155, 22.58], [1.457, 6.653, 22.574], [6.708, 6.654, 22.582], [6.53, 1.31, 18.924], [2.536, 3.189, 18.906], [4.123, 8.407, 21.476], [2.403, 10.248, 18.895], [2.751, 8.407, 22.946], [7.588, 10.037, 18.868], [7.82, 6.604, 18.815], [0.849, 10.31, 17.563], [6.704, 3.154, 22.578], [1.398, 8.279, 18.962], [7.661, 3.104, 18.861], [-0.002, 4.892, 17.85], [0.308, 1.406, 23.006], [6.546, 8.227, 18.709], [2.751, 4.904, 22.944], [9.371, 1.405, 21.479], [-0.072, 1.632, 17.747], [5.56, 8.408, 23.006], [5.233, 3.154, 21.188], [9.968, 1.582, 15.808], [9.043, 1.327, 19.252], [9.358, 6.609, 17.455], [5.054, 1.501, 17.422], [2.71, 6.656, 20.99], [4.171, 6.625, 17.563], [5.236, 6.656, 21.192], [4.118, 1.404, 21.478], [0.31, 4.908, 23.004], [8.543, 7.632, 14.843], [7.959, 10.155, 20.995], [6.706, 10.155, 22.578], [9.369, 4.905, 21.479], [8.001, 8.405, 22.952], [5.194, 4.843, 17.661], [0.31, 8.402, 23.005], [2.597, 6.586, 18.888], [-0.096, 8.469, 17.644], [7.416, 1.221, 15.11], [1.344, 4.936, 19.337], [1.375, 1.518, 19.256], [3.904, 1.428, 19.241], [7.958, 6.655, 20.996], [-0.015, 6.654, 21.184], [5.559, 4.905, 23.003], [6.251, 10.129, 17.062], [1.136, 3.234, 17.401], [4.122, 4.905, 21.474], [5.557, 1.404, 23.005], [2.704, 3.15, 20.991], [2.75, 1.406, 22.954], [3.876, 3.251, 17.364], [7.955, 3.158, 20.994], [0.773, 8.141, 15.915], [5.237, 10.156, 21.186], [6.75, 6.101, 16.791], [4.442, 1.717, 15.237], [8.864, 9.167, 10.087], [3.35, 10.118, 14.477], [3.871, 8.268, 15.678], [8.094, 2.714, 14.046], [3.687, 5.109, 15.096], [6.112, 6.723, 13.672], [4.499, 3.494, 14.295], [0.035, 8.087, 13.996], [7.808, 9.875, 15.44], [9.124, 4.568, 14.283], [1.339, 1.873, 11.987], [2.061, 8.26, 13.817], [2.503, 6.801, 15.311], [7.476, 5.949, 14.938], [3.664, 10.33, 17.259], [1.593, 6.112, 17.129], [9.62, 9.961, 14.362], [9.103, 3.34, 17.513], [6.18, 9.222, 14.51], [3.907, 4.864, 19.344], [6.457, 4.038, 14.524]]}, "notes_on_the_results": {"known_limit": "Where our DFT code holds a lanthanide's 4f shell in the core, it uses pslibrary's PAW files with an added f projector. That projector was set by agreement with VASP, so a repeat in VASP isn't wholly independent. "}, "run_times": ["melt and quench of 2 cells with the learned potential PET-MAD, 64 runs (167 atoms): 2,020 to 5,222 s each on 4 vCPUs (AMD EPYC, Intel Xeon).", "r²SCAN relaxation in our DFT code, 128 runs (167 atoms): 122 to 805 s each on 16 vCPUs (AMD EPYC, Intel Xeon).", "HSE06 single point in our DFT code, 4 runs (167 atoms): 458 to 646 s each on 16 vCPUs (AMD EPYC)."]}